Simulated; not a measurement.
{"formula": "Rh2FeSn", "space_group": "I4/mmm", "property": "orbital make-up of the electronic states", "method": {"name": "r²SCAN, with Löwdin's projections of the states", "program": "our DFT code", "known_error": "In our tests on 61 crystals, our DFT code and VASP agreed within 0.05 eV on a centre and 1 point on a share nine times in ten, but another choice of orbitals often changes a share by 10 to 60% of itself, and typically moves a centre by 0.1 eV, or by 0.3 for an early metal's d and 0.7 for a metal's p."}, "notes": ["Our DFT code projects the states on free atoms' orbitals, made orthogonal by Löwdin's method, and our own script averages over energy, so counts and shares are approximate.", "A shell's centre is the mean energy of the middle 80% of its filled states, over all its element's atoms, and its marks are the means around their 10% and 90% points. Its count includes its share of the bonds, so a formally empty shell has one too.", "Energies are from the Fermi level, and states are counted down to −12 eV, or −17 for Sn 5s and Sn 5p. A shell may have gaps between its marks, so its centre is a mean and needn't be a level. Weight in a distant band can pull a mark far out, and the centre too.", "Densities of states are of both spins, and are converged to about 5%, except beside narrow peaks and in dips. Those at the Fermi level are averaged over about 0.1 eV, so beside a steep edge they take in its tail.", "The rest of the states lies in shells that aren't named, such as most elements' outer s, or in no orbital, as between the atoms. Most metals' empty p shells aren't projected on, so their neighbours' counts and shares take in part of that weight.", "These states are calculated without spin–orbit coupling, which would split Sn 5p.", "The remaining notes are on the crystal's structure and ground state.", "r²SCAN can give a metal moments that are too large, or that the real one lacks, and can choose the wrong order."], "caution": "The crystal's structure or ground state is in some doubt; see the notes after the results.", "structure": {"cell": {"a": 4.134, "c": 6.99}, "sites": [["Rh", "4d", 0, 0.5, 0.25], ["Fe", "2a", 0, 0, 0], ["Sn", "2b", 0, 0, 0.5]], "relaxed_in": "r²SCAN", "starting_structure": "a calculated one from the Materials Project"}, "values": {"filled_shells": {"Rh 4d": {"electrons_per_atom": 8.5, "centre_eV": -2.95, "lower_mark_eV": -5.2, "upper_mark_eV": -1.3}, "Fe 3d": {"electrons_per_atom": 6.4, "centre_eV": -3.95, "lower_mark_eV": -5.5, "upper_mark_eV": -1.5}, "Sn 5s": {"electrons_per_atom": 1.3, "centre_eV": -8.93, "lower_mark_eV": -10.2, "upper_mark_eV": -3.8}, "Sn 5p": {"electrons_per_atom": 2.8, "centre_eV": -4.53, "lower_mark_eV": -6.5, "upper_mark_eV": -1.5}}, "states_at_the_fermi_level_per_eV_per_atom": 0.26, "mean_states_per_eV_per_atom_in_ranges_from_the_fermi_level": {"−1.5 to 0 eV": 0.58, "−0.3 to 0 eV": 0.29, "0 to 0.3 eV": 0.34, "0 to 1.5 eV": 0.9}, "shares_at_the_fermi_level_percent": {"Rh 4d": 44, "Fe 3d": 28, "Sn 5p": 16, "Sn 5s": 2, "the rest": 10}, "states_at_the_fermi_level_per_eV_per_atom_of_its_element": {"Rh 4d": 0.23, "Fe 3d": 0.3, "Sn 5s": 0.022, "Sn 5p": 0.16}}, "ground_state": {"method": "r²SCAN", "program": "our DFT code", "energy_above_hull_meV_per_atom": 0, "magnetic_order": "ferromagnetic"}, "notes_on_the_results": {"notes": ["Within 1.5 eV of the Fermi level the density of states, per eV and atom and averaged over about 0.1 eV, is highest (1.47) at the lower end of that range. Within 1.5 eV of the Fermi level it is lowest (0.26) at the Fermi level.", "The remaining notes are on the crystal's structure and ground state.", "Learned potentials relaxed some other structures of this formula and put them higher, and DFT didn't calculate them, so one may still be lower."]}, "run_times": {"this_property": ["Our DFT code, r²SCAN single point with density of states (4 atoms, 10×10×10 k-mesh, 19×19×19 k-mesh for the density of states, spin-polarised): 9 s on 16 vCPUs (AMD EPYC)."]}}